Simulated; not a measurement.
{"formula": "Cs2K2PuO6", "space_group": "C2/m", "property": "band gap", "method": {"name": "HSE06, without phonons or spin–orbit coupling, but for the values that name the coupling", "program": "dft", "known_error": "In our three tests on gaps that end in an empty f level, HSE06 without spin–orbit coupling lay 0 to 1.1 eV above the measured optical gap."}, "notes": ["HSE06's band edges were sought on its k-mesh, at points where the ground state's bands lie at or near their edges, and where its own levels pointed to a narrower gap. So a place that symmetry doesn't fix is usually taken from those bands, and is only rough.", "The change that spin–orbit coupling makes to the gap is from HSE06 made self-consistent with it.", "Coordinates of k are in the reciprocal axes of the conventional cell.", "The remaining notes are on the crystal's structure and ground state.", "The ground state's two gaps alone don't show whether spin–orbit coupling has inverted the bands."], "structure": {"cell": {"a": 6.785, "b": 10.812, "c": 6.997, "beta": 110.19}, "sites": [["Cs", "4g", 0, 0.1847, 0], ["K", "4h", 0, 0.3438, 0.5], ["Pu", "2c", 0, 0, 0.5], ["O", "4i", 0.1754, 0, 0.3242], ["O", "8j", 0.1784, 0.13, 0.6694]], "relaxed_in": "r²SCAN", "starting_structure": "a calculated one from the Alexandria database"}, "values": {"band_gap_eV": 2.61, "gap_type": "direct", "valence_top_at": "near k = (0.36, 0, 0.37)", "conduction_bottom_at": "near k = (0.36, 0, 0.37)", "least_direct_gap_eV": 2.61, "band_gap_with_spin_orbit_eV": 2.17, "gap_type_with_spin_orbit": "indirect, but nearly direct", "least_direct_gap_with_spin_orbit_eV": 2.19}, "ground_state": {"method": "r²SCAN", "program": "dft", "energy_above_hull_meV_per_atom": 105, "band_gap_eV": 0.77, "band_gap_with_spin_orbit_eV": 0.46, "magnetic_order": "none"}, "notes_on_the_results": {"notes": ["The conduction bands are as low at the zone-boundary point k = (0, 1, 0.5), to within 0.01 eV."]}, "run_times": {"this_property": ["HSE06 single point with band energies, 3 runs (11 atoms): from 1.9 min (30 k-points, bands at 6 k-points) to 3.0 min (45 k-points, bands at 7 k-points) on 16 vCPUs (Intel Xeon), summing to 7.0 min.", "HSE06+SOC single point with band energies (11 atoms, 45 k-points, bands at 3 k-points): 19 min on 16 vCPUs (Intel Xeon).", "Together these used 7.0 vCPU-hours."]}}